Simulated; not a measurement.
{"series": "Scattering at the faces of RuSi (CsCl type), flat and bare", "what_changes": "the face", "about": "These values are gathered from the members' own records, and the series may have further members that aren't given here. A pair of members is compared in the methods that have both. The methods disagree on it if two put it in opposite orders, each by more than any stated margin, and it's otherwise too close to tell if one is within that margin. Signs are counted likewise. A percentage is null where the mean size is within the margin. Agreement between methods doesn't show that they're right.", "quantities": [{"quantity": "drift_lost", "methods_and_checks": ["Plane-wave PAW DFT in the DFT code gave the probabilities with which the face reflects each Bloch state at the Fermi level of a half-infinite crystal into each other one. Boltzmann's equation then gave what that costs a current along the face, with the crystal's own band velocities and one mean free path for all states. Nothing is fitted. Each face is flat, and was relaxed in r²SCAN in its smallest repeat. All methods share those structures. Faces and their endings were chosen by their geometry, and not by their energies. drift_lost is 0 for a face that keeps every electron's velocity along it, and 1 for a diffuse one, and it passes 1 where electrons are turned back. One minus it is the specularity that gives a thick film the same resistivity under Fuchs' boundary condition on this crystal's own Fermi surface. That isn't the one that the free-electron formula would fit, nor the share that keeps its wavevector. The added resistivity times the thickness is for one such face on a film that is much thicker than the mean free path, and doesn't depend on that path. Both are means over the current's directions in the face, unless one is named. A point defect's cross-section is the rise in drift_lost over the flat bare face's, times the area for each defect. The atoms are frozen. Left out are roughness on scales beyond the cell, any conduction by surface states or by a covering layer itself, collisions while an electron lingers at the face, and a thin film's own quantised bands. This method missed its lab check. The main method differed from 14 measured rises in resistivity of thin single-crystal films, of 6 elemental metals, by a factor of 1.8 on average (all too low), with a guessed roughness or cover and the other face diffuse. In the one magnet it was over fourfold too low. It differed from 12 measured effects of covering or roughening a face by a factor of 2.0 on average, and on differences between one metal's covers did hardly better than predicting none. Nearly all of those measurements are from one laboratory. No compound has a firm check. Earlier calculations of scattering at faces missed too. For adsorbates in eight small cells, a cutoff of 570 eV, a thicker slab and a denser self-consistent mesh each moved drift_lost by at most 1.5%, four times the summed k-points by at most 3% (but one bare face's by 7%), and a deeper and finer relaxation by at most 6%. Cells 1.5 times as wide moved it by at most 3% for four rough faces and by +13% for an oxidised one, and raised four lone adsorbates' cross-sections by 0 to 23%. A smearing of 0.2 eV can itself change a face's reflections. Quantum wave packets, in tight-binding models fitted to DFT, were run on wide unrelaxed films 4 to 10 nm thick, with a lifetime of 15 fs. Their rise over the bulk's resistivity was the following multiple of this model's for the same finite film: 1.07 to 1.4 for rough Cu(111) and Cu(100), 1.4 to 1.6 for rough Rh(111), 1.6 to 2.4 for rough Mo(100), 0.8 to 0.9 for flat Cu(111), 1.2 to 1.3 for flat Rh(111), and 1.6 to 1.9 for flat Mo(100). On flat Cu(100) they gave a rise of 2 to 4%, where this model gives under 0.5%."], "members": [{"member": "B2-RuSi(100), ending in Ru", "r²SCAN": 0.163, "PBEsol": 0.155, "LAK": 0.18}, {"member": "B2-RuSi(100), ending in Si", "r²SCAN": 0.622, "PBEsol": 0.677, "LAK": 0.613}, {"member": "B2-RuSi(110)", "r²SCAN": 0.272, "PBEsol": 0.251, "LAK": 0.288}], "agreement": {"margin": 0.02, "all methods": {"on_each_member's_sign": {"agree": 3, "disagree": 0}, "on_each_pair's_order": {"agree": 3, "disagree": 0}}, "PBEsol against r²SCAN": {"on_each_member's_sign": {"agree": 3, "disagree": 0}, "on_each_pair's_order": {"agree": 3, "disagree": 0}, "mean_difference": 0.00867, "mean_absolute_difference_as_percent_of_the_mean_size": 7.9, "mean_absolute_difference_in_changes_between_members_as_percent_of_their_mean_size": 16.6}, "LAK against r²SCAN": {"on_each_member's_sign": {"agree": 3, "disagree": 0}, "on_each_pair's_order": {"agree": 3, "disagree": 0}, "mean_difference": 0.008, "mean_absolute_difference_as_percent_of_the_mean_size": 4.0, "mean_absolute_difference_in_changes_between_members_as_percent_of_their_mean_size": 5.7}}}, {"quantity": "one face's added resistivity times the film's thickness, in µΩ cm nm", "methods_and_checks": ["Plane-wave PAW DFT in the DFT code gave the probabilities with which the face reflects each Bloch state at the Fermi level of a half-infinite crystal into each other one. Boltzmann's equation then gave what that costs a current along the face, with the crystal's own band velocities and one mean free path for all states. Nothing is fitted. Each face is flat, and was relaxed in r²SCAN in its smallest repeat. All methods share those structures. Faces and their endings were chosen by their geometry, and not by their energies. drift_lost is 0 for a face that keeps every electron's velocity along it, and 1 for a diffuse one, and it passes 1 where electrons are turned back. One minus it is the specularity that gives a thick film the same resistivity under Fuchs' boundary condition on this crystal's own Fermi surface. That isn't the one that the free-electron formula would fit, nor the share that keeps its wavevector. The added resistivity times the thickness is for one such face on a film that is much thicker than the mean free path, and doesn't depend on that path. Both are means over the current's directions in the face, unless one is named. A point defect's cross-section is the rise in drift_lost over the flat bare face's, times the area for each defect. The atoms are frozen. Left out are roughness on scales beyond the cell, any conduction by surface states or by a covering layer itself, collisions while an electron lingers at the face, and a thin film's own quantised bands. This method missed its lab check. The main method differed from 14 measured rises in resistivity of thin single-crystal films, of 6 elemental metals, by a factor of 1.8 on average (all too low), with a guessed roughness or cover and the other face diffuse. In the one magnet it was over fourfold too low. It differed from 12 measured effects of covering or roughening a face by a factor of 2.0 on average, and on differences between one metal's covers did hardly better than predicting none. Nearly all of those measurements are from one laboratory. No compound has a firm check. Earlier calculations of scattering at faces missed too. For adsorbates in eight small cells, a cutoff of 570 eV, a thicker slab and a denser self-consistent mesh each moved drift_lost by at most 1.5%, four times the summed k-points by at most 3% (but one bare face's by 7%), and a deeper and finer relaxation by at most 6%. Cells 1.5 times as wide moved it by at most 3% for four rough faces and by +13% for an oxidised one, and raised four lone adsorbates' cross-sections by 0 to 23%. A smearing of 0.2 eV can itself change a face's reflections. Quantum wave packets, in tight-binding models fitted to DFT, were run on wide unrelaxed films 4 to 10 nm thick, with a lifetime of 15 fs. Their rise over the bulk's resistivity was the following multiple of this model's for the same finite film: 1.07 to 1.4 for rough Cu(111) and Cu(100), 1.4 to 1.6 for rough Rh(111), 1.6 to 2.4 for rough Mo(100), 0.8 to 0.9 for flat Cu(111), 1.2 to 1.3 for flat Rh(111), and 1.6 to 1.9 for flat Mo(100). On flat Cu(100) they gave a rise of 2 to 4%, where this model gives under 0.5%."], "members": [{"member": "B2-RuSi(100), ending in Ru", "r²SCAN": 5.4, "PBEsol": 4.86, "LAK": 5.83}, {"member": "B2-RuSi(100), ending in Si", "r²SCAN": 20.61, "PBEsol": 21.23, "LAK": 19.88}, {"member": "B2-RuSi(110)", "r²SCAN": 8.92, "PBEsol": 7.79, "LAK": 9.29}], "agreement": {"margin": 0.3, "all methods": {"on_each_member's_sign": {"agree": 3, "disagree": 0}, "on_each_pair's_order": {"agree": 3, "disagree": 0}}, "PBEsol against r²SCAN": {"on_each_member's_sign": {"agree": 3, "disagree": 0}, "on_each_pair's_order": {"agree": 3, "disagree": 0}, "mean_difference": -0.35, "mean_absolute_difference_as_percent_of_the_mean_size": 6.6, "mean_absolute_difference_in_changes_between_members_as_percent_of_their_mean_size": 11.5}, "LAK against r²SCAN": {"on_each_member's_sign": {"agree": 3, "disagree": 0}, "on_each_pair's_order": {"agree": 3, "disagree": 0}, "mean_difference": 0.0233, "mean_absolute_difference_as_percent_of_the_mean_size": 4.4, "mean_absolute_difference_in_changes_between_members_as_percent_of_their_mean_size": 7.6}}}]}